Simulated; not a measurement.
{"series": "S adatoms on faces of W", "what_changes": "the face", "about": "These values are gathered from the members' own records, and the series may have further members that aren't given here. A pair of members is compared in the methods that have both. The methods disagree on it if two put it in opposite orders, each by more than any stated margin, and it's otherwise too close to tell if one is within that margin. Signs are counted likewise. A percentage is null where the mean size is within the margin. Agreement between methods doesn't show that they're right.", "quantities": [{"quantity": "barrier for hopping, in the easiest direction, in eV", "methods_and_checks": ["Plane-wave PAW in the DFT code. Sites and paths were searched on a learned potential that was corrected to each member's first method, and were converged in every semilocal one, while any hybrid's values are single points. A barrier for hopping is the highest saddle on the lowest route that was found from the adatom's lowest site to a copy of it, less that site's energy. On flat faces, mostly of metals, r²SCAN+rVV10's barriers have a median error of 26% against 87 measurements, which misses our mark of 20%."], "members": [{"member": "W(100)", "note": "Its own record lists a doubt.", "r²SCAN+rVV10": 0.771, "PBEsol": 0.857, "RPBE": 0.549}, {"member": "W(110)", "r²SCAN+rVV10": 0.745, "PBEsol": 0.697, "RPBE": 0.606}, {"member": "W(211)", "note": "Its own record lists a doubt.", "PBEsol": 0.263, "r²SCAN+rVV10": 0.3, "RPBE": 0.427}], "agreement": {"margin": 0.02, "all methods": {"on_each_member's_sign": {"agree": 3, "disagree": 0}, "on_each_pair's_order": {"agree": 2, "disagree": 1}}, "PBEsol against r²SCAN+rVV10": {"on_each_member's_sign": {"agree": 3, "disagree": 0}, "on_each_pair's_order": {"agree": 3, "disagree": 0}, "mean_difference": 0.000333, "mean_absolute_difference_as_percent_of_the_mean_size": 9.4, "mean_absolute_difference_in_changes_between_members_as_percent_of_their_mean_size": 28.5}, "RPBE against r²SCAN+rVV10": {"on_each_member's_sign": {"agree": 3, "disagree": 0}, "on_each_pair's_order": {"agree": 2, "disagree": 1}, "mean_difference": -0.078, "mean_absolute_difference_as_percent_of_the_mean_size": 26.9, "mean_absolute_difference_in_changes_between_members_as_percent_of_their_mean_size": 74.1}}}, {"quantity": "barrier for hopping, in any other direction, in eV", "methods_and_checks": ["Plane-wave PAW in the DFT code. Sites and paths were searched on a learned potential that was corrected to each member's first method, and were converged in every semilocal one, while any hybrid's values are single points. A barrier for hopping is the highest saddle on the lowest route that was found from the adatom's lowest site to a copy of it, less that site's energy. On flat faces, mostly of metals, r²SCAN+rVV10's barriers have a median error of 26% against 87 measurements, which misses our mark of 20%."], "members": [{"member": "W(100)", "note": "Its own record lists a doubt.", "r²SCAN+rVV10": 0.848, "PBEsol": 0.908, "RPBE": 0.638}, {"member": "W(211)", "note": "Its own record lists a doubt.", "PBEsol": 0.376, "r²SCAN+rVV10": 0.46, "RPBE": 0.519}], "agreement": {"margin": 0.02, "all methods": {"on_each_member's_sign": {"agree": 2, "disagree": 0}, "on_each_pair's_order": {"agree": 1, "disagree": 0}}, "PBEsol against r²SCAN+rVV10": {"on_each_member's_sign": {"agree": 2, "disagree": 0}, "on_each_pair's_order": {"agree": 1, "disagree": 0}, "mean_difference": -0.012, "mean_absolute_difference_as_percent_of_the_mean_size": 11.0, "mean_absolute_difference_in_changes_between_members_as_percent_of_their_mean_size": 37.1}, "RPBE against r²SCAN+rVV10": {"on_each_member's_sign": {"agree": 2, "disagree": 0}, "on_each_pair's_order": {"agree": 1, "disagree": 0}, "mean_difference": -0.0755, "mean_absolute_difference_as_percent_of_the_mean_size": 20.6, "mean_absolute_difference_in_changes_between_members_as_percent_of_their_mean_size": 69.3}}}, {"quantity": "adsorption energy, in eV", "methods_and_checks": ["Plane-wave PAW in the DFT code. Sites and paths were searched on a learned potential that was corrected to each member's first method, and were converged in every semilocal one, while any hybrid's values are single points. An adsorption energy is from the clean slab and the free atom, and is negative where the atom binds. Against 26 measured adsorption energies of metal atoms, nearly all on metals, r²SCAN+rVV10's median error is 26% (0.53 eV; always guessing the measured median gives 15%), and it binds too strongly in 21. That misses our mark of 10%."], "members": [{"member": "W(100)", "note": "Its own record lists a doubt.", "r²SCAN+rVV10": -6.868, "PBEsol": -7.054, "RPBE": -5.97}, {"member": "W(110)", "r²SCAN+rVV10": -6.609, "PBEsol": -6.734, "RPBE": -5.829}, {"member": "W(211)", "note": "Its own record lists a doubt.", "PBEsol": -6.432, "r²SCAN+rVV10": -6.251, "RPBE": -5.616}], "agreement": {"margin": 0.02, "all methods": {"on_each_member's_sign": {"agree": 3, "disagree": 0}, "on_each_pair's_order": {"agree": 3, "disagree": 0}}, "PBEsol against r²SCAN+rVV10": {"on_each_member's_sign": {"agree": 3, "disagree": 0}, "on_each_pair's_order": {"agree": 3, "disagree": 0}, "mean_difference": -0.164, "mean_absolute_difference_as_percent_of_the_mean_size": 2.5, "mean_absolute_difference_in_changes_between_members_as_percent_of_their_mean_size": 9.9}, "RPBE against r²SCAN+rVV10": {"on_each_member's_sign": {"agree": 3, "disagree": 0}, "on_each_pair's_order": {"agree": 3, "disagree": 0}, "mean_difference": 0.771, "mean_absolute_difference_as_percent_of_the_mean_size": 11.7, "mean_absolute_difference_in_changes_between_members_as_percent_of_their_mean_size": 42.6}}}]}